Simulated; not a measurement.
{"formula": "ZnAl4As4Se", "space_group": "R3m", "property": "shifts of the vibrations at Γ with pressure", "method": {"name": "harmonic modes at Γ, from force constants by perturbation theory in r²SCAN, in cells with 2% less and more volume, with the shape and atoms relaxed", "program": "The DFT code, with our own scripts for the modes and their slopes", "known_error": "In our tests on 14 insulators without moments, half of 62 measured slopes, all under 10 cm⁻¹ per GPa, were met within 0.4, and nine in ten within 1.1."}, "notes": ["A Grüneisen parameter is −d ln ν/d ln V, and a slope is that times the frequency over the bulk modulus, both at zero pressure and 0 K.", "Under 50 cm⁻¹ neither a Grüneisen parameter nor a slope counts as a value, since a small error in the forces can change them much.", "In our tests, two codes' Grüneisen parameters differed by up to 0.15 for lines above 170 cm⁻¹, and mostly by up to 0.4 for those from 90 to 150, and none under 90 was compared. For a line near 90 cm⁻¹ that pressure softens fast, they were −5.9 and −4.4.", "Polar modes are taken at their transverse frequencies.", "The remaining notes are on the crystal's structure and ground state.", "The gap in r²SCAN is typically 20 to 30% too narrow, by our tests."], "values": {"highest_mode_slope_cm-1_per_GPa": 5.3, "highest_mode_gruneisen_parameter": 1.0, "least_gruneisen_parameter_of_modes_from_50_cm-1": -1.0, "modes": [{"frequency_cm-1": 48, "symmetry": "E", "allowed_in": "Raman and infrared", "gruneisen_parameter": null, "slope_cm-1_per_GPa": null, "kinetic_energy_and_motion": "Zn 32%, Se 29%, As 29%"}, {"frequency_cm-1": 53, "symmetry": "E", "allowed_in": "Raman and infrared", "gruneisen_parameter": -0.4, "slope_cm-1_per_GPa": -0.3, "kinetic_energy_and_motion": "As 74%, Al 26%"}, {"frequency_cm-1": 69, "symmetry": "E", "allowed_in": "Raman and infrared", "gruneisen_parameter": -1.0, "slope_cm-1_per_GPa": -1.0, "kinetic_energy_and_motion": "As 65%, Al 22%"}, {"frequency_cm-1": 77, "symmetry": "E", "allowed_in": "Raman and infrared", "gruneisen_parameter": -1.0, "slope_cm-1_per_GPa": -1.0, "kinetic_energy_and_motion": "As 75%, Al 25%"}, {"frequency_cm-1": 113, "symmetry": "A1", "allowed_in": "Raman and infrared", "gruneisen_parameter": 1.0, "slope_cm-1_per_GPa": 1.5, "kinetic_energy_and_motion": "As 63%, Zn 23%"}, {"frequency_cm-1": 119, "symmetry": "A1", "allowed_in": "Raman and infrared", "gruneisen_parameter": 1.1, "slope_cm-1_per_GPa": 1.8, "kinetic_energy_and_motion": "As 52%, Se 27%, Al 20%"}, {"frequency_cm-1": 180, "symmetry": "E", "allowed_in": "Raman and infrared", "gruneisen_parameter": 2.13, "slope_cm-1_per_GPa": 5.2, "kinetic_energy_and_motion": "Se 52%, Zn 48%"}, {"frequency_cm-1": 188, "symmetry": "A1", "allowed_in": "Raman and infrared", "gruneisen_parameter": 0.86, "slope_cm-1_per_GPa": 2.2, "kinetic_energy_and_motion": "As 55%, Se 24%"}, {"frequency_cm-1": 202, "symmetry": "A1", "allowed_in": "Raman and infrared", "gruneisen_parameter": 0.89, "slope_cm-1_per_GPa": 2.4, "kinetic_energy_and_motion": "As 74%, Se 19%"}, {"frequency_cm-1": 252, "symmetry": "A1", "allowed_in": "Raman and infrared", "gruneisen_parameter": 1.35, "slope_cm-1_per_GPa": 4.6, "kinetic_energy_and_motion": "Zn 49%, As 47%; stretches Zn–As"}, {"frequency_cm-1": 351, "symmetry": "E", "allowed_in": "Raman and infrared", "gruneisen_parameter": 1.35, "slope_cm-1_per_GPa": 6.5, "kinetic_energy_and_motion": "Al 75%, As 25%"}, {"frequency_cm-1": 354, "symmetry": "E", "allowed_in": "Raman and infrared", "gruneisen_parameter": 1.3, "slope_cm-1_per_GPa": 6.3, "kinetic_energy_and_motion": "Al 74%, As 26%"}, {"frequency_cm-1": 355, "symmetry": "A1", "allowed_in": "Raman and infrared", "gruneisen_parameter": 1.12, "slope_cm-1_per_GPa": 5.5, "kinetic_energy_and_motion": "Al 78%, As 20%"}, {"frequency_cm-1": 357, "symmetry": "E", "allowed_in": "Raman and infrared", "gruneisen_parameter": 1.25, "slope_cm-1_per_GPa": 6.1, "kinetic_energy_and_motion": "Al 74%, As 26%"}, {"frequency_cm-1": 361, "symmetry": "E", "allowed_in": "Raman and infrared", "gruneisen_parameter": 1.19, "slope_cm-1_per_GPa": 5.9, "kinetic_energy_and_motion": "Al 74%, As 26%"}, {"frequency_cm-1": 367, "symmetry": "A1", "allowed_in": "Raman and infrared", "gruneisen_parameter": 1.08, "slope_cm-1_per_GPa": 5.4, "kinetic_energy_and_motion": "Al 93%"}, {"frequency_cm-1": 377, "symmetry": "A1", "allowed_in": "Raman and infrared", "gruneisen_parameter": 1.03, "slope_cm-1_per_GPa": 5.3, "kinetic_energy_and_motion": "Al 83%, As 17%"}, {"frequency_cm-1": 391, "symmetry": "A1", "allowed_in": "Raman and infrared", "gruneisen_parameter": 1.0, "slope_cm-1_per_GPa": 5.3, "kinetic_energy_and_motion": "Al 82%; stretches Al–Se"}], "bulk_modulus_GPa": 73, "percent_change_of_axes_for_1_percent_of_volume": {"a": 0.34, "c": 0.33}}, "structure": {"cell": {"a": 4.014, "c": 49.143}, "sites": [["Zn", "3a", 0, 0, 0], ["Al", "3a", 0, 0, 0.1986], ["Al", "3a", 0, 0, 0.3984], ["Al", "3a", 0, 0, 0.5984], ["Al", "3a", 0, 0, 0.7985], ["As", "3a", 0, 0, 0.0488], ["As", "3a", 0, 0, 0.2489], ["As", "3a", 0, 0, 0.4488], ["As", "3a", 0, 0, 0.8488], ["Se", "3a", 0, 0, 0.6476]], "relaxed_in": "r²SCAN", "starting_structure": "a calculated one, made by putting other elements into a structure from the Materials Project or the Crystallography Open Database and relaxing it with the learned potential PET-OMat"}, "ground_state": {"method": "r²SCAN", "program": "dft", "energy_above_hull_meV_per_atom": 4, "magnetic_order": "none"}, "notes_on_the_results": {"notes": ["A separate calculation of its harmonic spectrum, by frozen waves, found no imaginary mode at its own wavevectors."]}, "run_times": {"this_property": ["r²SCAN relaxation in a fixed cell, 5 runs (10 atoms, 196 k-points): from 8 s (1 step) to 16 s (5 steps) on 16 vCPUs (AMD EPYC), summing to 55 s.", "r²SCAN DFPT Γ-point phonons with their ground state, 3 runs (10 atoms, 100 k-points): 22 to 23 s each on 16 vCPUs (AMD EPYC), summing to 67 s.", "Together these used 33 vCPU-minutes."]}}